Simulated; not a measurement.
{"formula": "Ba6NiAgAu2", "space_group": "R3", "property": "electric field gradients and quadrupole couplings", "method": {"name": "r²SCAN", "program": "our DFT code", "known_error": "These runs use's own PAW data, which differ from the ground state's."}, "notes": ["The gradients are for atoms at rest. Vzz is the tensor's principal value of largest size. A coupling is the size of eQVzz/h, for the isotope's tabulated quadrupole moment Q (Stone, IAEA, INDC(NDS)-0833, 2021). A site's number counts its element's sites in the structure's order.", "Spin–orbit coupling is left out, which can move the gradients at and beside Au. In our tests it moved some heavy elements' by next to nothing, and Bi's in Bi₂Se₃ by over half."], "caution": "Some of these results are doubtful; see the notes after them.", "values": {"sites": {"Ba1": {"Vzz_1e21_V_per_m2": 5.37, "asymmetry": 0.6, "isotope": "137Ba", "quadrupole_coupling_size_MHz": 30.6, "highest_NQR_line_MHz": 16.2}, "Ba2": {"Vzz_1e21_V_per_m2": 5.4, "asymmetry": 0.74, "isotope": "137Ba", "quadrupole_coupling_size_MHz": 30.8, "highest_NQR_line_MHz": 16.8}, "Ni": {"Vzz_1e21_V_per_m2": 0.05, "asymmetry": 0.0, "isotope": "61Ni", "quadrupole_coupling_size_MHz": 0.199, "highest_NQR_line_MHz": 0.1}, "Ag": {"Vzz_1e21_V_per_m2": -0.72, "asymmetry": 0.0}, "Au1": {"Vzz_1e21_V_per_m2": -0.35, "asymmetry": 0.0, "Vzz_axis": "along c", "isotope": "197Au", "quadrupole_coupling_size_MHz": 4.59, "highest_NQR_line_MHz": 2.29}, "Au2": {"Vzz_1e21_V_per_m2": -3.06, "asymmetry": 0.0, "Vzz_axis": "along c", "isotope": "197Au", "quadrupole_coupling_size_MHz": 40.4, "highest_NQR_line_MHz": 20.2}}}, "structure": {"cell": {"a": 8.082, "c": 22.736}, "sites": [["Ba", "9b", -0.0006, 0.3183, 0], ["Ba", "9b", 0.0236, 0.6715, 0.8265], ["Ni", "3a", 0, 0, 0.0782], ["Ag", "3a", 0, 0, 0.5795], ["Au", "3a", 0, 0, 0.2533], ["Au", "3a", 0, 0, 0.7454]], "relaxed_in": "r²SCAN", "starting_structure": "a calculated one from the Alexandria database"}, "ground_state": {"method": "r²SCAN", "program": "our DFT code", "energy_above_hull_meV_per_atom": 76, "magnetic_order": "none"}, "notes_on_the_results": {"notes": ["By Löwdin's projections in our DFT code, Au1's d orbitals hold 9.71 electrons, and dxy + dx²−y² − (dxz + dyz)/2 − dz² is +0.01, with z along the axis of Vzz; Au2's d orbitals hold 9.71 electrons, and dxy + dx²−y² − (dxz + dyz)/2 − dz² is −0.01, with z along the axis of Vzz. These counts move charge from anions to cations, so they compare only between sites with like neighbours, and to about 0.03 electron. A positive imbalance makes Vzz more positive, but uneven p orbitals, which aren't counted, often outweigh it.", "The gradient at Au1 and Au2 is less sure than the known error says. Those of linear gold(I) were 11 to 38% too small, and those of square-planar gold(III) up to 1.9 mm/s off, most of all where the measured one is near zero.", "The gradient at Ni is less sure than the known error says. In our repeats of gradients over 0.3 × 10²¹ V/m² that passed our other checks, our DFT code's and VASP's sizes differed by over a quarter at 17 of 48 sites of Ni, against 4% of the sites of most other elements.", "At Ba1, Ba2, Ni and Ag, a coarser mesh of k-points may change the gradient by up to a quarter, or by 0.04 × 10²¹ V/m² where it is small."]}, "run_times": {"this_property": ["Our DFT code, r²SCAN single point with electric field gradients (10 atoms, 10×10×10 k-mesh): 2.1 min on 16 vCPUs (Intel Xeon).", "Our DFT code, r²SCAN single point with electric field gradients on a coarser k-mesh as a check (10 atoms, 448 k-points): 80 s on 4 vCPUs (Intel Xeon).", "Our DFT code, r²SCAN single point (10 atoms, 6×6×6 k-mesh): 32 s on 16 vCPUs (AMD EPYC).", "Together these used 48 vCPU-minutes."]}}